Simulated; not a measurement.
{"formula": "CaSnO3", "space_group": "R-3", "property": "point defect", "of": {"defect": "interstitial Ca"}, "method": {"name": "HSE06 supercell at one k-point, with the atoms held where r²SCAN left them after a search in PBEsol, and corrected for its size", "program": "VASP 6.6.1, with our DFT code for the band gap and the permittivities, and pydefect 0.10.1 for the correction", "known_error": "This sort of defect wasn't checked systematically, but donors' levels deeper than 0.1 eV were 0.3 eV from measured ones on average, and anion vacancies' 0.5 eV."}, "notes": ["Charges from +2 to 0 were calculated, in a supercell of 60 atoms whose images lie 9.8 Å apart. There, at one mean-value k-point, away from Γ, VASP relaxed seven defect structures with PBEsol, and then, with r²SCAN, the best at each charge that the defect held. A relaxation stops, often at its first step in the second functional, once it is predicted to gain under 4 meV more in the first or 8 meV in the second, and that gain is counted. One that runs out of steps may have up to 50 meV left. The size correction (after Kumagai and Oba) uses a static permittivity of 10.1.", "VASP then ran HSE06 on three of the defect's structures and on the perfect cell, with the atoms held. Those are the states that were stable in r²SCAN or might become so, and the hybrid hasn't tested any other charge. The valence-band top is the perfect cell's highest level, moved by r²SCAN's step from its k-point to the true top, and the gap of 4.8 eV is HSE06's by our DFT code. These values leave out spin–orbit coupling, which hardly changes the ground state's gap.", "Only its likeliest places were calculated, so a lower one may have been missed. Only the nearest neighbours are listed, so longer bonds may be left out.", "The remaining notes are on the crystal's structure and ground state.", "A real form can lie above another if it is made at high pressure or temperature. DFT can also misrank two forms, as r²SCAN puts rutile above anatase, and hcp Co above bcc.", "The gap in r²SCAN is typically 20 to 30% too narrow, by our tests."], "caution": "Some of these results are doubtful; see the notes after them.", "structure": {"cell": {"a": 5.502, "c": 15.3}, "sites": [["Ca", "6c", 0, 0, 0.1376], ["Sn", "6c", 0, 0, 0.3456], ["O", "18f", 0.0195, 0.3885, 0.924]], "relaxed_in": "r²SCAN", "starting_structure": "a measured one from the Crystallography Open Database"}, "values": {"host_band_gap_eV": 4.79, "stable_charges": null, "transition_levels": [{"charges": "+2/0", "above_valence_band_eV": null, "below_conduction_band_eV": null}]}, "ground_state": {"method": "r²SCAN", "program": "our DFT code", "energy_above_hull_meV_per_atom": 13, "magnetic_order": "none"}, "notes_on_the_results": {"notes": ["As the Fermi level rises through the gap, the defect's charge seems to go from +2 to 0. (+2/0) isn't settled: at a charge of +1, the study in r²SCAN, with self-interaction taken out, traps its electron, and the hybrid binds it less than that study does, and by under 0.6 eV if at all, on a structure from that study. Whatever that state's energy, the charges +2 and 0 cross 4.31 eV above the valence-band top and 0.48 eV below the conduction-band bottom. The charge of 0 may not be stable at all, since the state at a charge of +1 may lie lower. No negative state was found to be stable in the gap.", "Counting from the valence-band top, the study from r²SCAN's energies, in the same gap, has (+2/+1) at 3.93 eV; (+1/0) unsettled at 4.65 eV. That study's energy at a charge of +1 isn't plain r²SCAN's, whose self-interaction tends to spread a carrier. The trapped electron's energy is taken from its orbital, as calculated in the same structure without that carrier. Not all of that study's levels are settled.", "At a charge of +2, it has 6 O at 2.26 Å and 2 Sn at 2.72 Å. At a charge of 0, it has 6 O at 2.33 to 2.41 Å and 2 Sn at 2.63 to 2.81 Å.", "With self-interaction taken out, the study in r²SCAN traps an electron 0.87 eV from the conduction-band bottom, at a charge of +1. Methods can differ by half an eV or more on such a carrier, even on one structure.", "No run was made at a negative charge, since the search stops where PBEsol shows no level of the defect's own for more electrons, so such a state isn't ruled out.", "These further numbers aren't settled. A state at a charge of +1 isn't counted, since a carrier is bound less than in r²SCAN with its self-interaction taken out. If it is counted, then by HSE06's own states, at +2, +1 and 0, the metastable (+2/+1) lies 0.17 eV below the conduction-band bottom.", "HSE06 often makes so wide a gap too narrow, by a few tenths of an eV or, in the widest, by over 2 eV, so levels may lie further from one edge or both than is given, and one just inside the true gap may be missed.", "The remaining notes are on the crystal's structure and ground state.", "The crystal lies 13 meV per atom above another structure of this formula, a measured one (COD 9015404) in space group Pnma."]}, "run_times": {"this_property": ["Our DFT code, HSE06 single point with band energies (10 atoms, 50 k-points, bands at 2 k-points): 24 s on 16 vCPUs (AMD EPYC).", "Our DFT code, r²SCAN single point with band energies (10 atoms, 196 k-points, bands at 4 k-points): 8 s on 4 vCPUs (AMD EPYC).", "Our DFT code, r²SCAN DFPT Γ-point phonons, permittivity and Born charges with their ground state (10 atoms, 4×4×4 k-mesh, further k-points of its own for the field's response): 13 s on 16 vCPUs (AMD EPYC).", "pydefect, finite-size charge corrections, 12 runs: 2 to 3 s each on 4 vCPUs (AMD EPYC), summing to 26 s.", "Its runs, timed or not, include those on the perfect crystal, and the semilocal search for the defect's structures."]}}